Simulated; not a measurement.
{"formula": "Tl2TeO3", "space_group": "P2_1/c", "property": "spin–orbit splittings at the band edges", "method": {"name": "r²SCAN with spin–orbit coupling", "program": "dft", "known_error": "In our tests on 11 semiconductors with no atom heavier than tellurium, r²SCAN's split-off energies were typically 5% under the measured ones (in Carrier and Wei, arXiv:cond-mat/0403409), while its gaps are usually too narrow, and its spin splittings have had only one test against measurement (Sakano et al., arXiv:1205.3005)."}, "notes": ["The bands, and so the gap, were made self-consistent with spin–orbit coupling, with no atom moved.", "The crystal has an inversion, which with time reversal keeps every level twofold, so no band's spins are split.", "Coordinates of k are in the reciprocal axes of the conventional cell.", "The remaining notes are on the crystal's structure and ground state.", "The gap in r²SCAN+rVV10 is typically 20 to 30% too narrow, by our tests."], "values": {"r²SCAN_gap_without_the_coupling_eV": 2.64, "r²SCAN_gap_with_the_coupling_eV": 2.54, "valence_top_at": "near k = (0, 0.27, 0)", "conduction_bottom_at": "near k = (0, 0.33, 0)", "valence_spin_splitting_meV": 0, "valence_spin_splitting_coefficient_α_eV_Å": 0, "conduction_spin_splitting_meV": 0, "conduction_spin_splitting_coefficient_α_eV_Å": 0}, "structure": {"cell": {"a": 8.877, "b": 4.824, "c": 11.693, "beta": 109.48}, "sites": [["Tl", "4e", 0.0044, 0.2348, 0.3854], ["Tl", "4e", 0.3079, 0.2305, 0.1884], ["Te", "4e", 0.3339, 0.7494, 0.4291], ["O", "4e", 0.1142, 0.7006, 0.3424], ["O", "4e", 0.3312, 0.1384, 0.4265], ["O", "4e", 0.4078, 0.6956, 0.2976]], "relaxed_in": "r²SCAN+rVV10", "starting_structure": "a calculated one from the Materials Cloud three-dimensional crystals database, as copied in the data set Massive Atomic Diversity"}, "ground_state": {"method": "r²SCAN+rVV10", "program": "dft", "energy_above_hull_meV_per_atom": 0, "magnetic_order": "none"}, "notes_on_the_results": {"notes": ["Without the coupling, neither edge is a threefold level that lies clear of the other bands, so no split-off energy is given."]}, "run_times": {"this_property": ["r²SCAN single point (24 atoms, 18 k-points): 15 s on 4 vCPUs (AMD EPYC).", "r²SCAN single point (24 atoms, 96 k-points): 14 s on 16 vCPUs (AMD EPYC).", "r²SCAN single point with band energies, 4 runs (24 atoms, 18 k-points): from 8 s (bands at 15 k-points) to 21 s (bands at 74 k-points) on 16 vCPUs (AMD EPYC), summing to 54 s.", "r²SCAN+SOC single point with band energies (24 atoms, 18 k-points, with a search for the band edges over many further k-points): 28 s on 16 vCPUs (AMD EPYC).", "Together these used 27 vCPU-minutes."]}}